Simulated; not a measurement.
{"formula": "Sr3PtZn", "space_group": "P2_1/m", "property": "Bader charges", "method": {"name": "r²SCAN, with Bader's analysis of the density", "program": "our DFT code", "known_error": "In our tests on over 100 crystals, our DFT code's and VASP's mean charges of an element differed by 0.01 e in the median, and by about 0.3 e at most, in perchlorates, where our DFT code's match a calculation with all the electrons."}, "notes": ["Sites are numbered by element in the order of the structure's list, and are given only where an element's atoms differ by 0.05 e or more.", "A Bader charge is not an oxidation state: in a salt it's usually smaller, and in an alloy it also counts how the atoms share the space.", "Our own script averages the atoms' charges, and gives any maximum of the density on a bond between two like atoms of a non-metal or metalloid to those atoms.", "Electrons between the atoms, as in an electride, count as an atom's unless the density has a maximum there.", "The values leave out spin–orbit coupling."], "structure": {"cell": {"a": 7.415, "b": 4.293, "c": 11.083, "beta": 103.94}, "sites": [["Sr", "2e", 0.2171, 0.25, 0.0675], ["Sr", "2e", 0.2495, 0.25, 0.4343], ["Sr", "2e", 0.7681, 0.25, 0.238], ["Pt", "2e", 0.9217, 0.25, 0.7789], ["Zn", "2e", 0.5668, 0.25, 0.7231]], "relaxed_in": "r²SCAN", "starting_structure": "a calculated one from the Alexandria database"}, "values": {"mean_charges_e": {"Sr": 1.14, "Pt": -2.19, "Zn": -1.24}, "charges_of_unlike_sites_e": {"Sr1": 1.18, "Sr2": 1.16, "Sr3": 1.09}, "mean_basin_volumes_Å3": {"Sr": 27.2, "Pt": 46.2, "Zn": 43.5}}, "ground_state": {"method": "r²SCAN", "program": "our DFT code", "energy_above_hull_meV_per_atom": 48, "magnetic_order": "none"}, "run_times": {"this_property": ["Our DFT code, r²SCAN single point with Bader charges (10 atoms, 294 k-points): 19 s on 16 vCPUs (AMD EPYC)."]}}